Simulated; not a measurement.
{"formula": "MnIn2HfO6", "space_group": "R3", "property": "electric field gradients and quadrupole couplings", "method": {"name": "r²SCAN+U (U = 1.7 eV on Mn)", "program": "dft", "known_error": "In our tests on 74 crystals, none a known magnet or with a U, 83 quadrupole couplings lay typically 10% from the measured ones, but small ones can be far off, and in four salts with nearly degenerate d orbitals Fe's Mössbauer splittings were mostly 1.6 to 3 times too large."}, "notes": ["The gradients are for atoms at rest. Vzz is the tensor's principal value of largest size. A coupling is the size of eQVzz/h, for the isotope's tabulated quadrupole moment Q (Stone, IAEA, INDC(NDS)-0833, 2021). A site's number counts its element's sites in the structure's order.", "Spin–orbit coupling is left out, which can move the gradients at and beside In and Hf. In our tests it moved some heavy elements' by next to nothing, and Bi's in Bi₂Se₃ by over half.", "The gradients are those of the magnetic state, whose order, uneven filling of the orbitals or slight distortion can give a site a gradient or an asymmetry that the structure's symmetry forbids. Where it makes a site's atoms differ, the largest is given. An NQR line leaves out the hyperfine field of that order, which would split it.", "The remaining notes are on the crystal's structure and ground state.", "In our tests on oxides of divalent Mn or Ni, the gap in r²SCAN with a U was mostly too narrow, by up to 1.8 eV.", "r²SCAN+U can choose the wrong magnetic order, or give one to a crystal that really has none."], "structure": {"cell": {"a": 5.455, "c": 14.554}, "sites": [["Mn", "3a", 0, 0, 0], ["In", "3a", 0, 0, 0.2176], ["In", "3a", 0, 0, 0.718], ["Hf", "3a", 0, 0, 0.5068], ["O", "9b", 0.0003, 0.71, 0.6082], ["O", "9b", 0.0183, 0.3653, 0.7789]], "relaxed_in": "r²SCAN+U (U = 1.7 eV on Mn)", "starting_structure": "a calculated one from the Alexandria database"}, "values": {"sites": {"Mn": {"Vzz_1e21_V_per_m2": 2.7, "asymmetry": 0.0, "isotope": "55Mn", "quadrupole_coupling_size_MHz": 21.5, "highest_NQR_line_MHz": 6.45}, "In1": {"Vzz_1e21_V_per_m2": 6.4, "asymmetry": 0.0, "Vzz_axis": "along c", "isotope": "115In", "quadrupole_coupling_size_MHz": 120, "highest_NQR_line_MHz": 19.9}, "In2": {"Vzz_1e21_V_per_m2": 2.65, "asymmetry": 0.0, "Vzz_axis": "along c", "isotope": "115In", "quadrupole_coupling_size_MHz": 49.5, "highest_NQR_line_MHz": 8.24}, "Hf": {"Vzz_1e21_V_per_m2": 11.2, "asymmetry": 0.0, "isotope": "177Hf", "quadrupole_coupling_size_MHz": 909, "highest_NQR_line_MHz": 195}, "O1": {"Vzz_1e21_V_per_m2": 4.22, "asymmetry": 0.5, "isotope": "17O", "quadrupole_coupling_size_MHz": 2.61, "highest_NQR_line_MHz": 0.749}, "O2": {"Vzz_1e21_V_per_m2": 4.61, "asymmetry": 0.05, "isotope": "17O", "quadrupole_coupling_size_MHz": 2.86, "highest_NQR_line_MHz": 0.856}}}, "ground_state": {"method": "r²SCAN+U", "program": "dft", "energy_above_hull_meV_per_atom": 57, "magnetic_order": "antiferromagnetic"}, "notes_on_the_results": {"notes": ["By Löwdin's projections, In1's p orbital along the axis of Vzz holds 0.40 electrons, and the two across it 0.41 each on average; In2's p orbital along the axis of Vzz holds 0.39 electrons, and the two across it 0.41 each on average. These counts move charge from anions to cations, so they compare only between sites with like neighbours, and to about 0.03 electron. In our tests an imbalance of under 0.2 electron followed the gradient poorly."]}, "run_times": {"this_property": ["r²SCAN+U single point with electric field gradients (20 atoms, 196 k-points, spin-polarised): 44 s on 16 vCPUs (AMD EPYC).", "r²SCAN+U single point (20 atoms, 196 k-points, spin-polarised): 50 s on 16 vCPUs (AMD EPYC).", "Together these used 25 vCPU-minutes."]}}